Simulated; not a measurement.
{"formula": "Mg4CuGa", "space_group": "I422", "property": "surface energy and work function", "of": {"face": "(1 0 0)", "termination": "half a plane of CuGa, with 2 Mg at 1.07 Å beneath it as cut"}, "method": {"name": "r²SCAN on a slab", "program": "dft", "known_error": "In our r²SCAN tests, work functions were 0.2 eV too low on average and up to 0.7 (37 faces of 16 crystals), and five elements' mean surface energies within 21% of measurement; compounds' are untested."}, "notes": ["The surface stress is rough: in our test on one face of a metal, it went from 0.8 to 1.9 N/m with the mesh and the thickness.", "The cut leaves half of one plane on each side, and a face that ends in a whole plane can have very different values.", "The cut breaks 29.4 Mg–Mg (3.03 to 3.53 Å), 11.7 Mg–Cu (2.80 Å) and 11.7 Mg–Ga (2.80 Å) bonds per nm², for the two new faces together.", "The slab is bare and stoichiometric. A learned potential (PET-OMat) chose its cut and starting positions, from which r²SCAN relaxed it. A reconstruction may have been missed, and no other thickness was tried."], "structure": {"cell": {"a": 6.646, "c": 5.123}, "sites": [["Mg", "8j", 0.1613, 0.6613, 0.25], ["Cu", "2a", 0, 0, 0], ["Ga", "2b", 0, 0, 0.5]], "relaxed_in": "r²SCAN", "starting_structure": "a calculated one from the Alexandria database", "slab": {"atoms": 60, "thickness_A": 16.6, "surface_cell": {"a": 5.12, "b": 13.29, "gamma": 90.0}}}, "values": {"surface_energy_J_per_m2": 1.02, "work_function_eV": 4.02, "tensile_surface_stress_averaged_over_directions_N_per_m": 0.4, "outer_atoms_move_out_from_slab_middle_A": {"Cu": -0.39, "Ga": -0.16}}, "ground_state": {"method": "r²SCAN", "program": "dft", "energy_above_hull_meV_per_atom": 24, "magnetic_order": "none"}, "notes_on_the_results": {"notes": ["Another cut of this face gives 0.94 J/m²."]}, "run_times": {"this_property": ["The learned potential PET-OMat, first guess at the structure, which DFT may not use (6 atoms): 8 s on 4 vCPUs (Intel Xeon).", "The learned potential PET-OMat, screening and relaxations of candidate slabs, 3 runs (at most 112 atoms): from 30 s (1 face) to 2.9 min (13 faces) on 16 vCPUs (AMD EPYC), summing to 4.0 min.", "r²SCAN relaxation in a fixed cell, 6 runs (cell with vacuum): from 13 s (18 atoms, 56 k-points, 4 steps) to 2.3 min (60 atoms, 24 k-points, 4 steps) on 16 vCPUs, summing to 8.2 min.", "r²SCAN single point, 9 runs: from 34 s (12 atoms, 924 k-points) to 2.4 min (60 atoms, 55 k-points, cell with vacuum) on 16 vCPUs, summing to 11 min.", "r²SCAN single point, 3 runs (6 atoms): from 83 s (1,694 k-points) to 2.1 min (1,980 k-points) on 4 vCPUs (Intel Xeon), summing to 5.0 min.", "Together these used 6.6 vCPU-hours.", "These runs were for 6 cuts of its faces together."]}}